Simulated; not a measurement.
{"formula": "Ag2FeGeS4", "space_group": "I-4", "property": "Bader charges", "method": {"name": "r²SCAN, with Bader's analysis of the density", "program": "our DFT code", "known_error": "In our tests on over 100 crystals, our DFT code's and VASP's mean charges of an element differed by 0.01 e in the median, and by about 0.3 e at most, in perchlorates, where our DFT code's match a calculation with all the electrons."}, "notes": ["A Bader charge is not an oxidation state: in a salt it's usually smaller, and in an alloy it also counts how the atoms share the space.", "Our own script averages the atoms' charges, and gives any maximum of the density on a bond between two like atoms of a non-metal or metalloid to those atoms.", "The remaining notes are on the crystal's structure and ground state.", "r²SCAN can choose the wrong magnetic order, or give one to a crystal that really has none."], "caution": "The crystal's structure or ground state is in some doubt; see the notes after the results.", "values": {"mean_charges_e": {"Ag": 0.45, "Fe": 1.08, "Ge": 1.38, "S": -0.84}, "mean_basin_volumes_Å3": {"Ag": 21.7, "Fe": 13.1, "Ge": 13.4, "S": 25.4}}, "structure": {"cell": {"a": 5.688, "c": 10.59}, "sites": [["Ag", "2a", 0, 0, 0], ["Ag", "2c", 0, 0.5, 0.25], ["Fe", "2b", 0, 0, 0.5], ["Ge", "2d", 0, 0.5, 0.75], ["S", "8g", 0.2086, 0.2564, 0.6264]], "relaxed_in": "r²SCAN", "starting_structure": "a calculated one from the Open Quantum Materials Database"}, "ground_state": {"method": "r²SCAN", "program": "our DFT code", "energy_above_hull_meV_per_atom": 0, "magnetic_order": "antiferromagnetic"}, "notes_on_the_results": {"notes": ["The remaining notes are on the crystal's structure and ground state.", "Without a U, the gap in r²SCAN of a compound with moments on an open d shell can be several times too narrow."]}, "run_times": {"this_property": ["Our DFT code, r²SCAN single point with Bader charges (16 atoms, 128 k-points, spin-polarised): 2.0 min on 16 vCPUs (AMD EPYC)."]}}